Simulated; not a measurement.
{"formula": "Na2MnGe2Se6", "space_group": "I4/mcm", "property": "altermagnetism and spin splitting", "method": {"name": "r²SCAN+rVV10", "program": "dft", "known_error": "Its classing of a given order agreed with a second analysis for all 137 antiferromagnets in our tests, so it is as sure as the calculated order and structure."}, "notes": ["In the calculated order, spins are opposed in all of the Mn–Mn pairs at 5.48 Å and in none at 7.75 Å. The real crystal's pattern can be another.", "The remaining notes are on the crystal's structure and ground state.", "Without a U, the gap in r²SCAN+rVV10 of a compound with moments on an open d shell can be several times too narrow.", "r²SCAN+rVV10 can choose the wrong magnetic order, or give one to a crystal that really has none."], "structure": {"cell": {"a": 7.745, "c": 18.98}, "sites": [["Na", "8f", 0, 0, 0.1116], ["Mn", "4b", 0, 0.5, 0.25], ["Ge", "8g", 0, 0.5, 0.0848], ["Se", "8h", 0.1639, 0.6639, 0], ["Se", "16l", 0.1712, 0.6712, 0.3411]], "relaxed_in": "r²SCAN+rVV10", "starting_structure": "a measured one from the Crystallography Open Database"}, "values": {"is_altermagnet": false, "largest_spin_moment_within_a_sphere_μB": 4.29}, "ground_state": {"method": "r²SCAN+rVV10", "program": "dft", "energy_above_hull_meV_per_atom": 6, "magnetic_order": "antiferromagnetic"}, "notes_on_the_results": {"notes": ["It isn't an altermagnet, since a translation takes one spin's atoms to the other's, which makes the two spins' bands the same at every k-point. None of the orders that were searched is one."]}}